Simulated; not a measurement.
{"defect": "N in place of O", "place": "4.9 Å into the amorphous SiO₂ from interface 1, amorphous HfO₂ under amorphous SiO₂", "stack": "amorphous HfO₂ on amorphous SiO₂", "series": ["N on the O site in a stack of amorphous HfO₂ on amorphous SiO₂, by its depth at interface 1, amorphous HfO₂ under amorphous SiO₂"], "model": "The clean cell has 225 atoms and is 11.0 × 11.0 Å in the plane. It repeats 12 Å of amorphous HfO₂ and 12 Å of amorphous SiO₂, with no vacuum. The periodic stack has 12 Å of amorphous HfO₂ and 12 Å of amorphous SiO₂, with two abrupt interfaces and no hydrogen. Both glasses were melted and quenched together, with walls to keep their cations from mixing, on the learned potential NEP89, and then annealed on the learned potential PET-MAD, while a restraint kept the layers from polarising along the normal. This one was chosen from 12 that r²SCAN relaxed, by their energies, gaps, built-in fields and odd coordinations. r²SCAN aged it by keeping whichever of 441 local disturbances lowered it, and relaxed its atoms and its period at a fixed area. It is one model of many possible local structures.", "method": "Plane-wave PAW DFT in our DFT code, with waves that fade out about a cutoff of 510 eV and end at 561, the one k-point (¼, ¼, ¼) and 0.01 eV of Gaussian smearing. The meta-GGA r²SCAN and the screened hybrid HSE06 each relaxed all the atoms, at a fixed lattice. The learned potential PET-MAD, which knows no charge, relaxed 48 starts near this site and proposed 15 forms. Rough neutral single points, and then the relaxed states' orbitals, suggested which charges could be stable with the Fermi level between about -0.8 and 6.7 eV on HSE06's scale below. No charge past ±4 was tried, nor past ±2 in a cell that differs from the clean one only by an O atom or an added H. This case is an exception, as its search went on to +5. r²SCAN relaxed the likeliest forms, and some that were built by rule, with the charge +5, +3, +2, +1, 0 or −1. In each charge that it held, it also relaxed any new form among the lowest two that another learned potential found from those forms and 32 or more distortions. That search had two rounds, whose starts and forms are counted together, repeats included. The second had more and other distortions, and handed up to twice as many forms to r²SCAN. There were also starts with the guest bonded to nearby O atoms, as nitrite, sulfite or selenite, and with any H of its own as a proton beside it. HSE06 relaxed the lowest of them and further starts, with the charge +5, +2, +1, 0 or −1. Each charge's lowest state was then solved again, in every functional, with a free spin and a search for lower electronic states. A charge counts only if it stays at the defect. Its periodic images are removed by this study's own solution of Komsa and Pasquarello's model, with a Gaussian charge and a fitted dipole between layers of calculated permittivity, lined up at the far atoms. As a check, HSE06 relaxed each state again in a cell of twice the area, without that search. A layer's band edges are calculated apart, in the same functional on a k-mesh, and lined up by the potential at its inner atoms. They are the bulk material's, and lack a thin layer's confinement, though a monolayer's are those of the lone sheet. A crystal's have r²SCAN's shift from spin–orbit coupling, which nothing else has, and a glass's lie in the tails of its bands. No energy has vibrations or temperature.", "known_errors": "Against 10 measured levels of dangling bonds at Si and SiC under SiO₂, HSE06 was 0.58 eV off on average (28% of the gap). That failed our check, as it did no better between like cases than predicting no change. On Si its +1/0 levels were on average 0.31 eV too low (28%), and its 0/−1 levels 0.13 eV too high (12%). On SiC those of a C adatom over a second-layer C, which may not be the measured centre, were 2.01 eV too high (62%). Against 46 measured levels of main-group defects in bulk crystals, placed in the middle of such stacks' channels, HSE06 gave a value for 43, and was 0.13 eV off on average (7% of the gap). That missed our marks, but beat predicting no change between like cases. Against 24 measured levels of transition metals placed likewise, HSE06 was 0.18 eV off on average (13% of the gap). That passed our check. Against 9 measured levels in insulators, which are less surely assigned, HSE06 gave a value for 7, and was 0.54 eV off on average (8% of the insulator's calculated gap), mostly too low. That missed our marks, but beat predicting no change between like cases. Against 36 measured valence offsets at insulators, HSE06 was 0.73 eV off on average (36% of their size), mostly too low. That missed our marks, but beat predicting no change between like cases. HSE06's isotropic hyperfine couplings were a median of 22% from 9 measured ones. That missed our marks, but beat predicting no change between like cases. This stack's HSE06 barrier for holes from amorphous HfO₂ into amorphous SiO₂, as a mean over its interfaces, is 0.37 eV (36%) under the median of 2 laboratories' measurements. A 4×4 k-mesh moved r²SCAN's formation energies of seven defects by up to 0.03 eV (about 1%) in a stack on Si that is 12 Å wide, and a Si vacancy's by 0.18 eV (about 5%) in one of 11 Å. The search for forms had one round unless the method says two, and it can miss a lower one, above all in a glass. After one round, a harder search put some charge over 0.1 eV lower in r²SCAN in 18 of 70 random defects, by 0.55 eV on average (19% of those formation energies) and up to 1.3. After two, a third round did so in 8 of 50 others, by 0.47 eV on average (23% of those formation energies) and up to 1.0. A state with fewer than two unpaired electrons had our DFT code's light search for lower electronic states, and its standard one lowered none of 180 such states. In 139 defects, VASP's r²SCAN levels on the same structures differed by 0.02 eV on average (0.8% of the first layer's HSE06 gap).", "notes": ["In a cell of twice the area, charge +1 relaxed to other bonds, which is part of its change there.", "The defect may have further levels in its own layer's wider gap, since a charge whose orbital lies in the bands of amorphous HfO₂ can't be kept on it here."], "conventions": "Edges, levels and orbitals count from each functional's own valence edge of amorphous HfO₂, where that layer comes nearest to the defect. A formation energy has the Fermi level there, and exchanges atoms with N₂ molecules and O₂ molecules. Atoms keep their numbers in the clean stack. The near atoms' places count from the defect's centre, with z across the layers. Each is at its periodic image nearest that, so a bond may cross the cell's edge. An IAO charge is an atom's charge in our DFT code's intrinsic atomic orbitals. A distortion includes any shift of whole layers against each other, which so small a cell can exaggerate.", "the_site_in_the_clean_stack_in_HSE06": {"atoms": [{"atom": "O168", "bonds_angstrom": ["Si 1.574", "Si 1.576"], "bond_angles_degrees": [153.1], "iao_charge": -0.94}]}, "band_edges_eV": {"HSE06": {"amorphous HfO₂": {"valence": 0.0, "conduction": 5.55}, "amorphous SiO₂": {"valence": -0.77, "conduction": 6.7}}, "HISS": {"amorphous HfO₂": {"valence": 0.0, "conduction": 6.36}, "amorphous SiO₂": {"valence": -0.88, "conduction": 7.67}}, "TASK": {"amorphous HfO₂": {"valence": 0.0, "conduction": 5.32}, "amorphous SiO₂": {"valence": -0.79, "conduction": 7.71}}, "r²SCAN": {"amorphous HfO₂": {"valence": 0.0, "conduction": 4.44}, "amorphous SiO₂": {"valence": -0.68, "conduction": 5.68}}}, "lowest held charges as the Fermi level rises through the gap of amorphous HfO₂": {"HSE06": ["+1", "0", "−1"], "HISS": ["+1", "0", "−1"], "TASK": ["+1", "0", "−1"], "r²SCAN": ["+1", "0", "−1"]}, "charge_transition_levels": [{"charges": "+1/0", "eV": {"HSE06": 1.73, "HISS": 2.18, "TASK": 0.6, "r²SCAN": 0.76}, "against amorphous HfO₂": {"in the gap": ["HSE06", "HISS", "TASK", "r²SCAN"]}, "in_HSE06": {"both_charges_can_be_the_lowest": true, "mass_weighted_distortion_angstrom_root_u": 7.5, "note": "The two charges differ in their bonds, so the distortion and any relaxation energy include that rebonding, which may have a barrier.", "from the edges of amorphous HfO₂, eV": {"over_valence": 1.73, "under_conduction": 3.82}, "from the edges of amorphous SiO₂, eV": {"over_valence": 2.5, "under_conduction": 4.97}, "eV in a cell of twice the area": 1.67}}, {"charges": "0/−1", "eV": {"HSE06": 2.81, "HISS": 3.47, "TASK": 2.27, "r²SCAN": 2.1}, "against amorphous HfO₂": {"in the gap": ["HSE06", "HISS", "TASK", "r²SCAN"]}, "in_HSE06": {"both_charges_can_be_the_lowest": true, "mass_weighted_distortion_angstrom_root_u": 9.3, "from the edges of amorphous HfO₂, eV": {"over_valence": 2.81, "under_conduction": 2.75}, "from the edges of amorphous SiO₂, eV": {"over_valence": 3.58, "under_conduction": 3.89}, "at the fixed atoms of charge 0": {"vertical_level_eV": 4.65, "relaxation_energy_eV": 1.84}, "at the fixed atoms of charge −1": {"vertical_level_eV": 1.29, "relaxation_energy_eV": 1.51}, "eV in a cell of twice the area": 2.76}}], "U = E(q+1) + E(q−1) − 2E(q), in eV, by q": {"0": {"HSE06": 1.08, "HISS": 1.3, "TASK": 1.67, "r²SCAN": 1.34}}, "charge_states": [{"charge": "+1", "formation_energy_eV": {"HSE06": 3.75, "HISS": 3.49, "r²SCAN": 4.63}, "in_HSE06": {"net_spin_moment_mu_B": 0, "atoms": [{"atom": "N226", "bonds_angstrom": {"O111": 1.461, "Si139": 1.725, "Si121": 1.741}, "bond_angles_degrees": [113.7, 120.7, 125.1], "iao_charge": -0.69}], "new_bonds_angstrom": {"O44–Si136": 2.03, "O111–N226": 1.46, "Si121–N226": 1.74, "Si139–N226": 1.72}, "largest_move_of_a_host_atom_angstrom": {"within 5 Å": 0.77, "beyond": 0.48}, "localised_orbitals": [{"eV": -0.68, "spin": "both", "filling": 1.0, "share_on_the_near_atoms": 0.85, "largest_shares": {"N226": 0.5, "O111": 0.14}}, {"eV": 5.51, "spin": "both", "filling": 0.0, "share_on_the_near_atoms": 0.87, "largest_shares": {"N226": 0.34, "O111": 0.24, "Si121": 0.06}}], "included_correction_for_periodic_images_eV": 0.15, "near_atoms_angstrom": {"N226": [-0.09, -0.48, 0.32], "Si121": [1.16, 0.52, 0.99], "Si139": [-1.62, 0.19, -0.12], "O111": [0.21, -1.91, 0.36], "O217": [-1.26, 1.74, 0.09], "O182": [1.76, 1.5, -0.1], "O51": [-1.92, -0.09, -1.65], "O93": [2.14, -0.71, 1.47], "O165": [0.8, 1.38, 2.29], "O196": [2.1, -0.3, -1.91], "O156": [-2.7, -0.45, 0.89], "Si123": [1.45, -2.14, 1.6], "Si155": [2.64, 1.17, -1.42], "Si124": [-0.95, -3.25, 0.0], "Si134": [1.17, -0.99, -3.03], "O95": [0.4, -2.34, -2.63], "Si147": [-2.55, -1.66, 1.97]}}, "change of HSE06's formation energy in a cell of twice the area, eV": 0.03, "higher_forms_without_the_electronic_search": {"r²SCAN": [{"eV_higher": 0.49, "net_spin_moment_mu_B": 0, "new_bonds_angstrom": {"O111–Si139": 1.8, "Si121–N226": 1.69, "Si139–N226": 1.67, "O217–N226": 1.44}, "broken_bonds_angstrom": {"Si139–O217": 2.55}}, {"eV_higher": 0.67, "net_spin_moment_mu_B": 2, "new_bonds_angstrom": {"Si121–N226": 1.74, "Si139–N226": 1.73}}, {"eV_higher": 1.06, "net_spin_moment_mu_B": 0, "new_bonds_angstrom": {"Si121–N226": 1.7, "Si139–N226": 1.64, "O217–N226": 1.6}}, {"eV_higher": 2.75, "net_spin_moment_mu_B": 0, "new_bonds_angstrom": {"O66–O93": 1.5, "Si121–O217": 1.77, "Si121–N226": 1.68, "Si123–N226": 1.73, "Si139–N226": 1.71}, "broken_bonds_angstrom": {"O93–Si121": 3.56}}]}}, {"charge": "0", "formation_energy_eV": {"HSE06": 5.49, "HISS": 5.67, "r²SCAN": 5.39}, "in_HSE06": {"net_spin_moment_mu_B": 1, "atoms": [{"atom": "N226", "bonds_angstrom": {"Si139": 1.668, "Si121": 1.669}, "bond_angles_degrees": [135.0], "iao_charge": -0.83}], "new_bonds_angstrom": {"Si121–N226": 1.67, "Si139–N226": 1.67}, "largest_move_of_a_host_atom_angstrom": {"within 5 Å": 0.43, "beyond": 0.5}, "hirshfeld_spins": {"N226": 0.71}, "hyperfine_couplings_MHz": [{"atom": "N226", "isotope": "N-14", "isotropic": 33.0, "principal_values": [-7.1, -6.0, 112.2]}, {"atom": "O111", "isotope": "O-17", "isotropic": -52.5, "principal_values": [-72.6, -42.6, -42.4]}, {"atom": "Si139", "isotope": "Si-29", "isotropic": 36.3, "principal_values": [33.2, 37.7, 38.0]}, {"atom": "Si121", "isotope": "Si-29", "isotropic": 33.7, "principal_values": [30.9, 34.7, 35.6]}], "localised_orbitals": [{"eV": -0.26, "spin": "up", "filling": 1.0, "share_on_the_near_atoms": 0.86, "largest_shares": {"N226": 0.47, "O111": 0.12, "O182": 0.09, "O217": 0.07}}, {"eV": -0.13, "spin": "up", "filling": 1.0, "share_on_the_near_atoms": 0.93, "largest_shares": {"N226": 0.61}}, {"eV": 0.3, "spin": "down", "filling": 1.0, "share_on_the_near_atoms": 0.96, "largest_shares": {"N226": 0.66}}, {"eV": 3.75, "spin": "down", "filling": 0.0, "share_on_the_near_atoms": 0.98, "largest_shares": {"N226": 0.69}}], "included_correction_for_periodic_images_eV": 0.0, "near_atoms_angstrom": {"N226": [0.0, 0.0, 0.0], "Si139": [-1.64, 0.28, -0.15], "Si121": [1.21, 0.59, 0.99], "O111": [0.17, -2.33, 0.51], "O217": [-1.71, 1.86, 0.12], "O182": [2.06, 1.53, 0.01], "O51": [-1.97, 0.0, -1.69], "O93": [1.96, -0.74, 1.55], "O156": [-2.53, -0.64, 0.82], "O165": [0.85, 1.5, 2.27], "O196": [2.15, -0.26, -1.93], "Si123": [1.36, -2.23, 1.61], "Si155": [2.74, 1.19, -1.41], "Si134": [1.14, -0.97, -2.97], "O95": [0.34, -2.32, -2.61], "Si124": [-0.9, -3.49, 0.12], "Si147": [-2.46, -1.83, 1.91]}}, "change of HSE06's formation energy in a cell of twice the area, eV": -0.03, "higher_forms_without_the_electronic_search": {"r²SCAN": [{"eV_higher": 0.07, "net_spin_moment_mu_B": 1, "new_bonds_angstrom": {"Si121–N226": 1.67, "Si139–N226": 1.67}}]}}, {"charge": "−1", "formation_energy_eV": {"HSE06": 8.29, "HISS": 9.14, "r²SCAN": 7.5}, "in_HSE06": {"net_spin_moment_mu_B": 0, "atoms": [{"atom": "N226", "bonds_angstrom": {"Si139": 1.611, "Si121": 1.612}, "bond_angles_degrees": [128.1], "iao_charge": -1.26}], "new_bonds_angstrom": {"Si121–N226": 1.61, "Si139–N226": 1.61}, "largest_move_of_a_host_atom_angstrom": {"within 5 Å": 0.54, "beyond": 0.33}, "localised_orbitals": [{"eV": 1.68, "spin": "both", "filling": 1.0, "share_on_the_near_atoms": 0.97, "largest_shares": {"N226": 0.62}}, {"eV": 2.28, "spin": "both", "filling": 1.0, "share_on_the_near_atoms": 0.98, "largest_shares": {"N226": 0.68}}], "included_correction_for_periodic_images_eV": 0.17, "near_atoms_angstrom": {"N226": [-0.33, -0.26, 0.8], "Si121": [1.01, 0.59, 1.03], "Si139": [-1.67, 0.18, 0.01], "O182": [1.57, 1.57, -0.15], "O51": [-1.76, -0.34, -1.55], "O217": [-1.83, 1.79, -0.14], "O93": [2.14, -0.58, 1.33], "O111": [0.68, -2.59, 0.14], "O196": [1.99, -0.3, -1.89], "Si123": [1.45, -2.04, 1.46], "O165": [0.98, 1.57, 2.32], "O156": [-2.88, -0.53, 0.86], "Si155": [2.5, 1.18, -1.37], "Si134": [1.08, -0.99, -3.02], "Si124": [-0.7, -3.42, 0.07], "Si147": [-2.42, -1.67, 1.93], "O95": [0.27, -2.36, -2.81]}}, "change of HSE06's formation energy in a cell of twice the area, eV": -0.07}], "to_add_to_HSE06's_formation_energies_eV": {"with O from amorphous SiO₂ that is in equilibrium with the element Si": -4.29}, "charges_tried_and_not_held": {"HSE06": {"+5": "the charge or a change of bonds went elsewhere in the stack", "+2": "the charge or a change of bonds went elsewhere in the stack"}, "r²SCAN": {"+5": "a hole lay in the stack's own filled states, wholly or in part", "+3": "the charge or a change of bonds went elsewhere in the stack", "+2": "a hole lay in the stack's own filled states, wholly or in part"}}, "agreement_of_the_functionals": {"formation_energies_of_one_sign": "3 of 3"}, "run_times": ["r²SCAN relaxation in our DFT code (225 atoms): 109 s on 16 vCPUs (AMD EPYC).", "search of the defect's forms with the learned potential PET-MAD, 2 runs (225 atoms): 221 to 361 s each on 16 vCPUs (AMD EPYC).", "r²SCAN single point with a search for lower states in our DFT code (225 atoms): 203 s on 16 vCPUs (AMD EPYC).", "r²SCAN rough single points on the proposed forms in our DFT code, 3 runs (225 atoms): 240 to 269 s each on 16 vCPUs (AMD EPYC 9755, Intel Xeon 6975P-C).", "r²SCAN relaxation in our DFT code, 27 runs (225 atoms): 12 to 44 s each on one H100.", "relaxations with a learned potential, and not DFT, 6 runs (225 atoms): 7 to 16 s each on one shared H100.", "r²SCAN single point with a search for lower states in our DFT code, 3 runs (225 atoms): 15 to 16 s each on one H100.", "HSE06 relaxation in our DFT code (225 atoms): 633 s on 16 vCPUs (AMD EPYC).", "HSE06 single point with a search for lower states in our DFT code (225 atoms): 48 s on one H200.", "HSE06 relaxation in our DFT code, 10 runs (225 to 450 atoms): 23 to 130 s each on one H100.", "HSE06 single point with a search for lower states in our DFT code, 6 runs (225 atoms): 48 to 168 s each on one H100.", "HISS single point with a search for lower states in our DFT code, 3 runs (225 atoms): 65 to 73 s each on one H100.", "HISS single point with a search for lower states in our DFT code (225 atoms): 75 s on one H200.", "TASK single point with a search for lower states in our DFT code, 3 runs (225 atoms): 15 s each on one H100.", "TASK single point with a search for lower states in our DFT code (225 atoms): 191 s on 16 vCPUs (AMD EPYC)."]}